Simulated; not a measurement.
{"material": "amorphous SiO₂/largely crystalline HfO₂ with an oxide layer of 50% Be and 50% Ra", "family": "dipole layers between amorphous silica and largely crystalline hafnia", "design": {"dopant": "Ra", "codopant": "Be", "share": 50}, "added_cations_1e14_per_cm2": {"Be": 3.63, "Ra": 3.63}, "method": "Learned potentials made this structure. NEP89 quenched the two films, and PET-MAD relaxed them, and then, with every mass set to 25 u, melted the middle of the stack at 5000 K, held it at 3200 K for 4.5 ps, cooled it to 1400 K in 9 ps and then to 100 K, and relaxed it. r²SCAN at 500 eV (PAW, Γ point, dipole correction) then relaxed it for up to 12 steps, towards 0.12 eV/Å. Atoms tagged 0 stayed where the potentials put them, and those tagged 2 moved as one body. The undoped stacks' and crystalline oxides' values were calculated beforehand in the DFT code, with the same PAW files. A threshold shift is the vacuum step of a blank, which is the same stack with a layer of HfO₂, less this stack's.", "check_against_measurements": "This method missed its check: for six elements, differences between mean shifts were 0.32 V off, where 0.25 was allowed and predicting no change gives 0.44. That supports a large change's direction, and not its size. The other quantities are unchecked. No measured shift was compared for Be. No measured shift was compared for Ra.", "limits": "There is no silicon channel, gate metal or fixed charge, and the layer was put at the interface by hand. The potentials have no explicit long-range electrostatics. PET-MAD's energies favour large dipoles more than r²SCAN's do, so it probably exaggerates differences between layers. The slab's free faces can set its gap. The melt's height is fixed by an assumed volume for each oxide, which the added thickness mostly repeats.", "note": "This is one small glass. Its step scatters from glass to glass by 0.6 to 1.2 V, depending on the layer, so only the mean of many is a prediction. A state's shares are as the DFT code divides it among the atoms, and another division would give other shares.", "zero_of_the_shifts": "The blank only adds HfO₂ to HfO₂, which should shift nothing, yet its vacuum step lies 0.26 ± 0.05 V from that of the stack with no layer, for an unknown cause. So the zero of these shifts is unsure by about that much, and those from the blank were mostly more negative than the measured ones.", "threshold_shift_of_all_cells_V": {"mean": -0.628, "standard_error": 0.077, "cells": 128, "mean_from_the_stack_with_no_layer": -0.363}, "r2SCAN": {"vacuum_step_hafnia_less_silica_eV": -1.571, "slab_gap_eV": 4.456, "highest_filled_state_shares": {"Si": 0.04, "O": 0.94, "Hf": 0.0, "Ra": 0.0, "Be": 0.02}, "lowest_empty_state_shares": {"Si": 0.01, "O": 0.45, "Hf": 0.42, "Ra": 0.12, "Be": 0.01}, "threshold_shift_V": -0.522, "largest_force_left_eV_per_angstrom": 0.703, "dopants": {"Be": {"effective_coordination_number": 2.95, "oxygen_bond_angstrom": 1.545, "share_of_its_oxygens_on_Si": 0.91, "share_of_its_oxygens_on_Hf": 0.18}, "Ra": {"effective_coordination_number": 6.24, "oxygen_bond_angstrom": 2.811, "share_of_its_oxygens_on_Si": 0.44, "share_of_its_oxygens_on_Hf": 0.6}}, "Si_O_Si_bridges": 42, "oxygens_on_one_Si": 12, "O_O_bonds": 0}, "structure_from_the_learned_potentials": {"cell_angstrom": [10.5, 10.5, 29.0], "elements": "Si O Si Si Si O O O O Si O O Si O O O O O Si O O Si O O Si Si O Si O Si O O O O Si O O Si O Si O O O Si Si O Si Si Si O Si O O O Si O O O O O O O O Si O O O O O Si O O O Hf Hf Hf Hf Hf Hf O Hf O Hf O O O O O Hf Hf O O O O Hf O O O Hf O O O O O Hf O O O O Hf Hf Hf Hf O O O O O O O O Hf O Hf O O O Hf O O O O Hf O O O O Hf O Hf O O Hf O Ra O O O Ra O Be Ra O O Be O Be O Ra Be", "tags": "1111011000111011111000110010011000100100011110010011110001100100001101111212212111112121222112222111121212112122121122111121122111221122222212221111111111111111", "positions_angstrom": [[7.584, 8.959, 12.104], [7.648, 10.468, 11.628], [4.824, 8.773, 10.023], [2.554, 7.766, 9.451], [8.864, 7.868, 6.447], [9.83, 0.995, 12.422], [2.005, 7.528, 10.947], [5.533, 2.681, 6.784], [7.373, 4.471, 6.144], [2.384, 2.802, 9.0], [1.142, 9.16, 13.927], [9.23, 4.029, 10.398], [4.81, 5.061, 11.866], [10.433, 10.126, 8.675], [5.147, 10.257, 10.583], [8.875, 1.349, 9.87], [7.81, 8.052, 10.794], [3.242, 1.667, 9.784], [7.406, 7.494, 9.309], [9.747, 3.645, 5.495], [7.304, 3.575, 8.588], [9.928, 2.061, 5.875], [5.588, 9.108, 19.055], [8.647, 8.655, 13.245], [4.35, 5.27, 8.904], [6.373, 3.944, 7.294], [3.38, 9.137, 9.36], [0.784, 9.171, 7.663], [3.167, 4.187, 8.785], [1.89, 6.22, 11.879], [0.692, 5.466, 11.143], [6.188, 0.344, 5.765], [8.029, 0.079, 7.611], [1.421, 7.861, 8.348], [0.232, 3.924, 11.009], [2.064, 2.247, 7.536], [4.922, 0.519, 8.118], [5.972, 2.262, 12.01], [10.311, 8.581, 6.526], [8.949, 4.845, 6.277], [3.718, 6.763, 8.983], [1.624, 6.609, 13.435], [6.104, 8.883, 12.902], [8.454, 4.591, 9.116], [4.727, 1.033, 9.666], [1.906, 10.106, 6.98], [2.13, 1.106, 6.403], [8.596, 1.256, 11.452], [5.07, 1.144, 6.618], [5.334, 5.141, 7.635], [2.207, 10.377, 14.192], [1.8, 1.207, 13.448], [5.659, 2.135, 10.412], [7.635, 5.918, 9.528], [7.746, 10.481, 6.005], [3.649, 1.097, 5.819], [9.071, 6.394, 5.772], [5.164, 5.053, 10.298], [5.236, 3.63, 12.52], [9.815, 1.931, 7.504], [0.899, 1.515, 5.404], [5.537, 1.09, 13.035], [9.45, 4.824, 7.834], [9.256, 0.728, 8.443], [8.181, 7.773, 7.932], [7.981, 8.925, 5.565], [3.186, 5.24, 11.994], [7.613, 2.421, 12.094], [8.751, 1.072, 5.288], [1.009, 7.663, 14.522], [5.962, 8.172, 9.036], [1.088, 3.099, 9.899], [3.029, 8.978, 18.167], [7.119, 9.137, 23.283], [6.535, 8.106, 16.822], [8.869, 6.553, 22.184], [5.366, 1.302, 22.182], [3.591, 5.075, 19.602], [5.366, 6.551, 22.185], [4.618, 7.717, 16.421], [6.894, 5.198, 19.554], [7.33, 3.653, 18.295], [8.855, 2.139, 18.032], [0.066, 6.229, 17.977], [1.865, 10.432, 23.652], [10.058, 3.662, 18.435], [0.122, 5.145, 21.705], [1.891, 6.466, 19.994], [0.118, 9.14, 23.284], [1.866, 6.552, 22.189], [0.114, 10.394, 21.7], [1.941, 0.611, 19.939], [4.63, 3.297, 16.76], [3.615, 10.389, 21.698], [0.118, 3.888, 23.286], [7.118, 2.415, 21.894], [1.865, 2.738, 23.709], [5.298, 6.317, 20.052], [9.11, 7.638, 18.703], [3.774, 9.785, 14.056], [8.867, 6.047, 20.055], [8.868, 7.989, 23.711], [10.009, 7.215, 14.889], [5.366, 10.43, 23.654], [7.187, 10.184, 19.527], [0.118, 7.67, 21.894], [0.373, 3.298, 12.463], [5.922, 9.913, 16.027], [8.865, 10.431, 23.658], [3.875, 10.226, 19.548], [8.868, 1.302, 22.183], [3.618, 9.138, 23.282], [0.074, 10.352, 19.589], [1.867, 7.992, 23.712], [5.426, 1.058, 20.045], [7.355, 6.511, 18.01], [7.119, 10.388, 21.698], [3.616, 7.664, 21.896], [8.835, 8.996, 20.123], [0.402, 8.641, 18.599], [1.884, 7.501, 15.885], [5.544, 2.392, 18.191], [0.117, 2.422, 21.891], [3.991, 9.663, 16.361], [2.016, 3.822, 19.61], [7.118, 7.664, 21.895], [8.864, 5.18, 23.655], [1.89, 7.341, 17.898], [8.879, 1.128, 20.01], [10.389, 0.841, 17.884], [5.367, 2.738, 23.708], [3.613, 5.137, 21.702], [0.371, 4.963, 19.626], [5.174, 3.827, 19.567], [7.115, 5.138, 21.7], [3.616, 2.415, 21.894], [5.365, 5.179, 23.658], [3.616, 3.886, 23.285], [8.869, 2.739, 23.711], [1.864, 1.304, 22.18], [8.062, 9.093, 17.745], [5.368, 7.989, 23.709], [7.117, 3.886, 23.283], [1.867, 5.181, 23.665], [8.884, 4.99, 15.953], [3.096, 5.727, 17.779], [7.465, 7.318, 15.296], [8.952, 2.471, 16.094], [4.163, 5.438, 15.274], [7.096, 1.052, 17.976], [0.578, 1.819, 12.764], [8.047, 0.565, 14.774], [2.257, 0.109, 15.812], [5.49, 6.115, 12.911], [5.07, 10.148, 13.191], [4.6, 7.776, 11.24], [8.65, 7.736, 14.418], [4.112, 0.791, 17.812], [1.936, 2.338, 17.139], [5.358, 7.567, 12.478]]}, "structure_after_r2SCAN": {"cell_angstrom": [10.5, 10.5, 29.0], "elements": "Si O Si Si Si O O O O Si O O Si O O O O O Si O O Si O O Si Si O Si O Si O O O O Si O O Si O Si O O O Si Si O Si Si Si O Si O O O Si O O O O O O O O Si O O O O O Si O O O Hf Hf Hf Hf Hf Hf O Hf O Hf O O O O O Hf Hf O O O O Hf O O O Hf O O O O O Hf O O O O Hf Hf Hf Hf O O O O O O O O Hf O Hf O O O Hf O O O O Hf O O O O Hf O Hf O O Hf O Ra O O O Ra O Be Ra O O Be O Be O Ra Be", "tags": "1111011000111011111000110010011000100100011110010011110001100100001101111212212111112121222112222111121212112122121122111121122111221122222212221111111111111111", "positions_angstrom": [[7.959, 8.891, 12.119], [8.009, 10.451, 11.783], [4.852, 8.779, 10.099], [2.568, 7.782, 9.45], [8.864, 7.868, 6.447], [10.144, 1.176, 12.245], [2.053, 7.592, 10.964], [5.533, 2.681, 6.784], [7.373, 4.471, 6.144], [2.384, 2.802, 9.0], [1.53, 9.272, 13.786], [9.321, 4.079, 10.416], [4.871, 5.104, 11.848], [10.433, 10.126, 8.675], [5.156, 10.287, 10.65], [8.846, 1.37, 9.833], [8.14, 8.106, 10.72], [3.293, 1.704, 9.793], [7.512, 7.498, 9.352], [9.747, 3.645, 5.495], [7.304, 3.575, 8.588], [9.928, 2.061, 5.875], [6.56, 8.863, 18.732], [8.983, 8.462, 13.251], [4.35, 5.27, 8.904], [6.373, 3.944, 7.294], [3.443, 9.132, 9.364], [0.784, 9.171, 7.663], [3.167, 4.187, 8.785], [1.94, 6.274, 11.897], [0.932, 5.457, 10.962], [6.188, 0.344, 5.765], [8.029, 0.079, 7.611], [1.421, 7.861, 8.348], [0.35, 3.967, 10.996], [2.064, 2.247, 7.536], [4.922, 0.519, 8.118], [6.131, 2.312, 11.938], [10.311, 8.581, 6.526], [8.949, 4.845, 6.277], [3.718, 6.763, 8.983], [1.327, 6.642, 13.347], [6.427, 8.841, 12.732], [8.481, 4.579, 9.134], [4.764, 1.054, 9.671], [1.906, 10.106, 6.98], [2.13, 1.106, 6.403], [8.796, 1.308, 11.432], [5.07, 1.144, 6.618], [5.334, 5.141, 7.635], [2.665, 10.44, 13.969], [2.182, 1.279, 13.248], [5.763, 2.139, 10.354], [7.665, 5.91, 9.567], [7.746, 10.481, 6.005], [3.649, 1.097, 5.819], [9.071, 6.394, 5.772], [5.156, 5.037, 10.278], [5.352, 3.66, 12.474], [9.815, 1.931, 7.504], [0.899, 1.515, 5.404], [5.759, 1.118, 12.927], [9.45, 4.824, 7.834], [9.256, 0.728, 8.443], [8.181, 7.773, 7.932], [7.981, 8.925, 5.565], [3.302, 5.403, 12.156], [7.772, 2.47, 12.027], [8.751, 1.072, 5.288], [1.35, 7.836, 14.498], [6.049, 8.172, 9.204], [1.082, 3.028, 9.897], [3.87, 8.966, 17.89], [8.235, 8.874, 22.907], [7.116, 7.866, 16.786], [9.985, 6.29, 21.808], [6.483, 1.039, 21.805], [4.617, 4.87, 19.216], [6.483, 6.288, 21.809], [5.115, 7.486, 16.402], [8.001, 4.943, 19.185], [8.519, 3.288, 18.203], [10.013, 1.894, 17.678], [1.204, 5.99, 17.507], [2.982, 10.169, 23.276], [11.197, 3.449, 18.071], [1.238, 4.882, 21.328], [3.011, 6.291, 19.589], [1.234, 8.877, 22.907], [2.983, 6.289, 21.812], [1.23, 10.131, 21.323], [3.018, 0.461, 19.665], [6.672, 2.714, 15.902], [4.732, 10.126, 21.321], [1.234, 3.625, 22.909], [8.235, 2.152, 21.517], [2.981, 2.475, 23.333], [6.374, 6.045, 19.705], [10.163, 7.4, 18.123], [4.157, 9.725, 13.676], [9.993, 5.86, 19.631], [9.985, 7.726, 23.334], [10.44, 7.631, 15.329], [6.483, 10.167, 23.278], [8.285, 9.903, 19.142], [1.235, 7.407, 21.517], [0.604, 3.456, 12.493], [6.549, 9.519, 15.744], [9.982, 10.168, 23.282], [4.898, 10.133, 19.15], [9.985, 1.039, 21.807], [4.734, 8.875, 22.906], [1.211, 10.054, 19.2], [2.984, 7.729, 23.336], [6.566, 0.824, 19.67], [8.319, 6.206, 17.676], [8.236, 10.125, 21.322], [4.733, 7.401, 21.52], [9.926, 8.702, 19.627], [1.458, 8.355, 18.161], [2.617, 7.634, 15.52], [6.756, 2.072, 17.73], [1.233, 2.159, 21.514], [4.59, 9.482, 15.968], [3.07, 3.639, 19.376], [8.235, 7.402, 21.518], [9.981, 4.917, 23.279], [3.05, 7.105, 17.414], [9.964, 0.802, 19.649], [11.579, 0.646, 17.615], [6.484, 2.475, 23.332], [4.73, 4.874, 21.326], [1.446, 4.813, 19.216], [6.13, 3.654, 18.818], [8.231, 4.876, 21.324], [4.733, 2.152, 21.518], [6.482, 4.916, 23.281], [4.732, 3.624, 22.909], [9.985, 2.476, 23.335], [2.981, 1.041, 21.804], [8.855, 8.767, 17.361], [6.484, 7.726, 23.332], [8.234, 3.623, 22.907], [2.984, 4.918, 23.288], [10.008, 4.741, 15.491], [4.016, 5.28, 17.329], [7.872, 6.899, 15.177], [10.02, 2.243, 15.78], [5.718, 5.024, 15.144], [8.26, 0.738, 17.561], [0.899, 1.928, 12.685], [8.261, 0.726, 14.64], [2.961, 0.154, 15.556], [5.787, 6.118, 12.699], [5.376, 10.138, 12.768], [4.584, 7.85, 11.349], [9.04, 7.667, 14.535], [5.097, 0.726, 17.431], [2.919, 2.372, 16.865], [5.604, 7.571, 12.383]]}, "run_times": ["melt and quench of 2 cells with the learned potential PET-MAD, 64 runs (160 atoms): 2,158 to 6,108 s each on 4 vCPUs (AMD EPYC, Intel Xeon).", "r²SCAN relaxation, 128 runs (160 atoms): 242 to 1,417 s each on 16 vCPUs (AMD EPYC, Intel Xeon).", "HSE06 single point, 4 runs (160 atoms): 644 to 973 s each on 16 vCPUs (AMD EPYC, Intel Xeon)."]}